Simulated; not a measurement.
{"formula": "HfNi2Zn", "space_group": "P6_3/mmc", "property": "relaxed structure and formation energy", "method": {"name": "r²SCAN", "program": "dft", "known_error": "On alloys and other crystals with few anions or none in our tests, it missed measured formation enthalpies by 0.05 eV per atom and volumes by 1.5% on average. Its competing phases and elements may have used any of our builds. Put on one zero, their energies agreed within 0.13 meV per atom in nine of ten, but about one magnetic run in fifty ended in another state."}, "notes": ["A learned potential took the relaxation's first steps, and DFT finished it. No distortion of lower symmetry was looked for, except any that an order of spins or orbitals brings, so the crystal may be unstable against one.", "The values with spin–orbit coupling rest on a further run, with no atom moved. All the others leave it out.", "The hull is built from a list of measured and predicted phases of these elements, in the same method. Most of those were relaxed by a learned potential and then loosely by DFT, which in a few left the potential's cell as it was.", "In our tests the cohesive energies of 22 transition metals missed by 0.4 eV per atom on average, and a compound carries its elements' errors in proportion.", "The states at the Fermi level are averaged over about 0.1 eV.", "The formation energy is relative to hcp Hf, ferromagnetic fcc Ni and hcp Zn."], "structure": {"cell": {"a": 4.043, "c": 7.923}, "sites": [["Hf", "2c", "1/3", "2/3", 0.25], ["Ni", "4f", "1/3", "2/3", 0.5868], ["Zn", "2a", 0, 0, 0]], "relaxed_in": "r²SCAN", "before_relaxation": {"source": "a calculated one from the Open Quantum Materials Database", "space_group": "P6_3/mmc", "cell": {"a": 4.083, "c": 7.933}, "sites": [["Hf", "2c", "1/3", "2/3", 0.25], ["Ni", "4f", "1/3", "2/3", 0.5877], ["Zn", "2a", 0, 0, 0]]}}, "values": {"formation_energy_eV_per_atom": -0.435, "energy_above_hull_meV_per_atom": 0, "cohesive_energy_eV_per_atom": 4.72, "band_gap_eV": 0.0, "states_at_fermi_level_per_eV_per_atom": 0.56, "unenhanced_sommerfeld_coefficient_mJ_per_K2_per_mol_of_atoms": 1.32, "density_g_per_cm3": 10.7, "volume_Å3_per_atom": 14.02, "magnetic_order": "none", "formation_energy_with_spin_orbit_eV_per_atom": -0.439, "band_gap_with_spin_orbit_eV": 0.0, "states_at_fermi_level_with_spin_orbit_per_eV_per_atom": 0.55, "dimensions_of_bonding": 3, "is_polar": false, "nearest_neighbours_Å": {"Ni–Zn": 2.43, "Hf–Ni": 2.67}, "neighbours": {"Hf": "8 Ni at 2.67 Å and 6 Zn at 3.06 Å", "Ni": "3 Zn at 2.43 Å, 4 Ni (1 at 2.59 and 3 at 2.71 Å) and 4 Hf at 2.67 Å", "Zn": "6 Ni at 2.43 Å and 6 Hf at 3.06 Å"}, "shortest_distances_of_other_pairs_Å": {"Zn–Zn": 3.96}, "lowest_mixture_of_other_formulas": [{"formula": "HfNi3", "space_group": "P6_3/mmc", "share_of_atoms": 0.434, "formation_energy_eV_per_atom": -0.501}, {"formula": "HfNiZn", "space_group": "P-62m", "share_of_atoms": 0.424, "formation_energy_eV_per_atom": -0.44, "structure_is_from": "Alexandria"}, {"formula": "Ni16Zn53", "space_group": "Cmce", "share_of_atoms": 0.141, "formation_energy_eV_per_atom": -0.201, "structure_is_from": "the Materials Project"}], "energy_above_that_mixture_meV_per_atom": -2}, "notes_on_the_results": {"notes": ["Another structure of this formula, one from the Materials Project in space group Fm-3m, lies 18 meV per atom above the crystal.", "The relaxed crystal is itself among the listed phases, one from OQMD.", "No lower state came from starting with parallel spins."]}, "run_times": {"relaxation_and_ground_state": ["The learned potential PET-OMat, first guess at the structure, which DFT may not use (8 atoms): 10 s on 4 vCPUs (AMD EPYC).", "r²SCAN single point, 5 runs (8 atoms): from 11 s (405 k-points, light settings) to 19 s (1,008 k-points) on 4 vCPUs (Intel Xeon), summing to 73 s.", "r²SCAN relaxation (8 atoms, 405 k-points, 6 steps): 26 s on 4 vCPUs (Intel Xeon).", "r²SCAN single point with band energies (8 atoms, 500 k-points, bands at 168 k-points): 32 s on 4 vCPUs (Intel Xeon).", "r²SCAN single point with density of states (8 atoms, 196 k-points, 1,568-point k-mesh for the density of states): 19 s on 4 vCPUs (Intel Xeon).", "r²SCAN+SOC single point with density of states (8 atoms, 196 k-points, 1,568-point k-mesh for the density of states): 28 s on 16 vCPUs (Intel Xeon).", "Together these used 18 vCPU-minutes."]}}